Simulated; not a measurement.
{"formula": "Cs2Tl3OsO6", "space_group": "C2/m", "property": "plasma frequency and Fermi velocity", "method": {"name": "r²SCAN", "program": "The DFT code and BoltzTraP2 26.3.1", "known_error": "In our tests on 28 metals, its plasma frequencies missed the measured ones by 13% in the median and were mostly too high, most of all in the magnets Fe and FeSn, at 1.7 and 2.6 times the measured."}, "notes": ["BoltzTraP2 interpolated the bands from 5140 irreducible k-points. The sums over the Fermi surface are at 300 K, without spin–orbit coupling. The plasma frequency is Drude's, unscreened. All electrons are taken to have one mean free path λ, which isn't calculated. Correlations that make electrons heavier are left out.", "These are the figures of the magnetic order that is given, and can change much with that order.", "The remaining notes are on the crystal's structure and ground state.", "Without a U, r²SCAN can turn an insulating oxide or halide with moments into a metal.", "The magnetic orders were compared without spin–orbit coupling, which is strong on Os, and can change which is lowest.", "r²SCAN can give a metal moments that are too large, or that the real one lacks, and can choose the wrong order."], "caution": "The crystal's structure or ground state is in some doubt; see the notes after the results.", "structure": {"cell": {"a": 6.751, "b": 12.767, "c": 6.058, "beta": 109.65}, "sites": [["Cs", "4g", 0, 0.1778, 0], ["Tl", "2c", 0, 0, 0.5], ["Tl", "4h", 0, 0.3626, 0.5], ["Os", "2b", 0, 0.5, 0], ["O", "4i", 0.3399, 0, 0.221], ["O", "8j", 0.1764, 0.3968, 0.185]], "relaxed_in": "r²SCAN", "starting_structure": "a calculated one from the Alexandria database"}, "values": {"plasma_frequency_eV": 0.98, "rms_fermi_velocity_1e5_m_per_s": 1.82, "resistivity_times_mean_free_path_1e-16_ohm_m2": 103, "lowest_plasma_frequency_eV": 0.49, "highest_plasma_frequency_eV": 1.53, "resistivity_times_mean_free_path_along_best_axis_1e-16_ohm_m2": 46.9, "resistivity_times_mean_free_path_along_worst_axis_1e-16_ohm_m2": 274, "spin_polarisation_of_current_percent": 100}, "ground_state": {"method": "r²SCAN", "program": "dft", "energy_above_hull_meV_per_atom": 44, "magnetic_order": "ferromagnetic", "kind_of_order_is_decided_in_this_method": false}, "notes_on_the_results": {"notes": ["The plasma frequency is 1.53 eV along c, 0.55 along b and 0.49 normal to the bc plane, with a root mean square of 0.98.", "The resistivity times λ is 46.9 × 10⁻¹⁶ Ω m² at 2° from c, 233 along b and 274 at 2° from the normal to the bc plane, with a harmonic mean of 103.", "The mean plasma frequency is 0.98 eV for the majority spin and 0.00 eV for the minority spin, which add in squares. In these sums the two spins have 0.23 and 0.00 states per eV and atom. With one relaxation time, the current's spin polarisation is 100%, in favour of the majority spin.", "The remaining notes are on the crystal's structure and ground state.", "The magnetic order is undecided, since the lowest states are too close to rank with confidence.", "The ground state's Fermi level lies about 0.4 eV above a gap of about 0.6 eV, with 1 electron between them for every 12 atoms."]}, "run_times": {"this_property": ["r²SCAN single point with band energies, 14 runs (12 atoms, 8×8×8 k-mesh, spin-polarised): from 39 s (bands at 246 k-points) to 90 s (bands at 1,028 k-points) on 16 vCPUs (Intel Xeon), summing to 15 min.", "BoltzTraP2, band interpolation and Boltzmann transport, 4 runs (12 atoms, 5 bands): from 3 s (104 irreducible k-points) to 14 s (1,846 irreducible k-points) on 4 vCPUs (AMD EPYC), summing to 25 s.", "BoltzTraP2, band interpolation and Boltzmann transport (12 atoms, 5 bands, 5,140 irreducible k-points): 56 s on 32 vCPUs (AMD EPYC).", "Together these used 4.6 vCPU-hours."]}}